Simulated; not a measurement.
{"formula": "NaAcTc2O8", "space_group": "I-4", "property": "magnetic ground state among collinear orders", "method": {"name": "r²SCAN", "program": "dft", "known_error": "On insulators without a U in our tests, it told rightly whether a magnet has a net moment or is an antiferromagnet in 124 of 135, missed measured ordered moments by 0.4 μB on average, and gave an order to 9 of 22 that really have none."}, "notes": ["The moments are spins alone, and a site's is that within a sphere whose radius is about 0.4 of its atom's shortest bond. That holds only a third to three quarters of a 4d or 5d ion's spin.", "A label such as Tc1 counts that element's sites, in the structure's order.", "The values with spin–orbit coupling rest on a further run, with no atom moved and the spins started along c. All the others leave it out."], "caution": "Some of these results are doubtful; see the notes after them.", "values": {"magnetic_order": "ferrimagnetic", "kind_of_order_is_decided_in_this_method": true, "net_moment_μB_per_formula_unit": 0.0, "site_moments_μB": {"Tc1": 0.41, "Tc2": -0.4, "O1": 0.06, "O2": -0.06}, "with_spin_orbit": {"sizes_of_spin_moments_μB": {"Tc": 0.41}}, "without_it_on_the_same_k_points": {"sizes_of_spin_moments_μB": {"Tc": 0.41}}, "list_of_orders": [{"order": "the ground state's order (spins opposed in all of the Tc1–Tc2 pairs at 4.02 Å, none of the Tc1–Tc1 pairs at 5.42 Å and none of the Tc2–Tc2 pairs at 5.42 Å)", "energy_meV_per_magnetic_atom": -3.7}, {"order": "spins opposed in 3/4 of the Tc1–Tc2 pairs at 4.02 Å, half of the Tc1–Tc1 pairs at 5.42 Å and half of the Tc2–Tc2 pairs at 5.42 Å", "energy_meV_per_magnetic_atom": -2.7}, {"order": "spins opposed in half of the Tc1–Tc2 pairs at 4.02 Å, none of the Tc1–Tc1 pairs at 5.42 Å and none of the Tc2–Tc2 pairs at 5.42 Å", "energy_meV_per_magnetic_atom": -1.6}, {"order": "parallel spins", "energy_meV_per_magnetic_atom": 0}]}, "structure": {"cell": {"a": 5.424, "c": 11.856}, "sites": [["Na", "2a", 0, 0, 0], ["Ac", "2c", 0, 0.5, 0.25], ["Tc", "2b", 0, 0, 0.5], ["Tc", "2d", 0, 0.5, 0.75], ["O", "8g", 0.1413, 0.2385, 0.4214], ["O", "8g", 0.1358, 0.7455, 0.8262]], "relaxed_in": "r²SCAN", "starting_structure": "a calculated one from the Alexandria database"}, "ground_state": {"method": "r²SCAN", "program": "dft", "energy_above_hull_meV_per_atom": 41}, "notes_on_the_results": {"notes": ["By their coarse meshes of k-points, the list's energies can be several meV off.", "Its opposed Tc moments are equal, as in an antiferromagnet, and it counts as ferrimagnetic only because no symmetry relates their sites. Spins are opposed in all of the Tc1–Tc2 pairs at 4.02 Å and in none of the Tc1–Tc1 pairs at 5.42 Å.", "This is the lowest state found from eight collinear starts. The list's distances and energies, per Tc, are from rougher runs with fewer k-points, on the structure relaxed from parallel spins. With the full k-points, and relaxed only where that promised a gain, this state lies 3.7 meV per Tc below parallel spins. Relaxing this order promised next to no gain, so its structure is the one to which the parallel start relaxed. The list leaves out further states, from −1.5 up.", "Without a U, the gap in r²SCAN of a compound with moments on an open d shell can be several times too narrow."]}}